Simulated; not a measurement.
{"property": "binding energies and charge levels of a defect pair", "host": "monoclinic HfO₂", "formula": "HfO2", "space_group": "P2_1/c", "defect": "Al on a site of Hf next to an interstitial Cu", "symbol": "Al_Hf–Cu_i", "method": "The defects' values and the gaps are calculated by DFT, and not measured. The main ones are the hybrid HSE06's, with PBE0's and r²SCAN's beside them where those were obtained. The program is the DFT code, a plane-wave PAW code, at 420 eV, with one mean-value k-point in each supercell. In every functional the cell is held at r²SCAN's lattice, and the host's sites and the distances between them are r²SCAN's. At each charge r²SCAN relaxed many starts in the small cell (sites, bonds made or broken, spins and random moves), and the best of those in the main cell. HSE06 then relaxed the best few at the charges that might be stable, with further starts where a carrier might settle on one atom. PBE0, whose gap is wider, relaxed HSE06's lowest states again. Charged cells have Kumagai and Oba's correction (Phys. Rev. B 89, 195205), by our own code, with the static permittivity. Band edges are the perfect crystal's in the same functional, a hybrid's from a coarse mesh plus r²SCAN's change to a fine one, and they aren't shifted to the measured gap. As a check of the size, r²SCAN's lowest structures were relaxed again in the large cell. There is no spin–orbit coupling, dispersion term or vibrational energy. Each run's spin is collinear and fixed. Open shells with no net spin were tried only on dangling bonds in a covalent crystal, or where some moments had turned over by themselves. Holes on separate anions were mostly tried only with parallel spins, so their net spin is undecided.", "known_error": "Against 60 measured levels of pairs, most of them in Si and none a deep one in an oxide, this method's HSE06 missed by 0.09 eV on average and by at most 0.42, so close levels or spins may be in the wrong order, and 14 of the 60 came out metastable or at or beyond a band's edge. Against 18 measured binding energies HSE06 missed by 0.21 eV on average and by at most 0.74, nearly always binding too strongly. Other functionals' values weren't checked against measurements. Levels in wide-gap oxides and nitrides are probably less sure, since they move with the share of exact exchange. The large cell moved about 95% of r²SCAN's levels and bindings by 0.09 eV or less, though it tends to move a layered host's further. Searching 61 defects again, with three times the random moves, found a lower state in HSE06 for 5 of them, by 0.2 to 0.5 eV, and at 7 of 183 stable charges.", "definitions": "The two parts are nearest neighbours of their kinds of site, and an interstitial lies beside its partner or on an atom beside it. A binding energy is the separate parts' energy less the pair's, so it's positive where they attract. At a fixed charge the parts share it in the cheapest way that their counted states allow, which may leave a hole (h⁺) or an electron (e⁻) to the crystal. At a given Fermi level each has its own stable charge, and electrons come and go at that level. A neutral defect is the lowest of its neutral state and its charged ones with their carriers given to the crystal, at the band's edge or self-trapped. Each charge has the lowest sites, shape and spin that were found for it, so a level may join states on unlike sites. Levels are thermodynamic. Stable charges, structures and unlabelled values are HSE06's. A level at or just beyond an edge is of a localised state, and may lie inside the real gap, above all where HSE06's is too narrow. Another functional's values are for the same charges, from its own valence band, and may lie outside its own gap. They're left out where no such state was obtained in it, or its lowest isn't counted. A state isn't counted if a carrier has over 30% of its weight spread on the far half of the atoms, so shallow, hydrogen-like levels are missing, and such a donor or acceptor shows as charged across the gap. Nor is one in which the host breaks down at an extreme charge, by joining its anions with more holes than the parts bring or by further atoms leaving their sites, though most that have a milder charge's shape do count, as do most pairs with v_O at +2. Such states weren't searched in full. A state's energy is its cell's less the perfect cell's, with its electrons exchanged at the valence band's top and no reservoir for its atoms. Its nearest atoms are in Å from its middle. An atom's moment is the spin in its share of the cell, which can be a neighbour's dangling bond's. A small v is a vacancy.", "notes_with_values_in_HSE06_unless_they_name_another_method": ["Some of these results are doubtful; see the notes after them."], "band_gap_eV": {"HSE06": 5.69, "PBE0": 6.45, "r2SCAN": 4.59}, "binding_energies": {"at_fixed_charge": [{"reaction": "Al_Hf(0) + Cu_i(+3) → Al_Hf–Cu_i(+3)", "doubt": "Undecided, since in HSE06 it would move by -0.9 eV with the rearranged states that aren't counted.", "binding_eV": {"HSE06": 1.25, "PBE0": 1.25, "r2SCAN": 1.24, "r2SCAN_in_the_large_cell": 1.2}}, {"reaction": "Al_Hf(0) + Cu_i(+2) → Al_Hf–Cu_i(+2)", "binding_eV": {"HSE06": 1.63, "PBE0": 1.62, "r2SCAN": 1.89, "r2SCAN_in_the_large_cell": 1.86}}, {"reaction": "Al_Hf(-1) + Cu_i(+2) → Al_Hf–Cu_i(+1)", "binding_eV": {"HSE06": 1.56, "PBE0": 1.56, "r2SCAN": 1.45, "r2SCAN_in_the_large_cell": 1.41}}, {"reaction": "Al_Hf(-1) + Cu_i(+1) → Al_Hf–Cu_i(0)", "binding_eV": {"HSE06": 1.14, "PBE0": 1.14, "r2SCAN": 1.03, "r2SCAN_in_the_large_cell": 1.01}}, {"reaction": "Al_Hf(-1) + Cu_i(-1) → Al_Hf–Cu_i(-2)", "binding_eV": {"HSE06": 0.32, "PBE0": 0.33, "r2SCAN": 0.26, "r2SCAN_in_the_large_cell": 0.2}}], "by_fermi_level_in_HSE06": [{"fermi_level": "the host's own trapped hole's", "reaction": "Al_Hf(+1) + Cu_i(+3) + e⁻ → Al_Hf–Cu_i(+3)", "doubt": "Undecided, since in HSE06 it would move by -1.4 eV with the rearranged states that aren't counted.", "binding_eV": {"HSE06": 0.88}}, {"fermi_level": "mid-gap", "reaction": "Al_Hf(-1) + Cu_i(+1) → Al_Hf–Cu_i(0)", "binding_eV": {"HSE06": 1.14}}, {"fermi_level": "the conduction band's bottom", "reaction": "Al_Hf(-1) + Cu_i(-1) → Al_Hf–Cu_i(-2)", "binding_eV": {"HSE06": 0.32}}], "between_neutral_defects_in_HSE06": {"binding_eV": {"HSE06": 5.3}, "with_their_carriers_in_the_crystal": []}}, "stable_charges_in_HSE06": [3, 2, 1, 0, -2], "charge_transition_levels": [{"transition": "(+3/+2)", "above_valence_band_eV": {"HSE06": 0.2, "PBE0": 0.58, "r2SCAN": -0.34, "r2SCAN_in_the_large_cell": -0.34}, "below_conduction_band_in_HSE06_eV": 5.48}, {"transition": "(+2/+1)", "above_valence_band_eV": {"HSE06": 0.91, "PBE0": 1.29, "r2SCAN": 0.64, "r2SCAN_in_the_large_cell": 0.64}, "below_conduction_band_in_HSE06_eV": 4.78}, {"transition": "(+1/0)", "above_valence_band_eV": {"HSE06": 2.82, "PBE0": 3.21, "r2SCAN": 2.09, "r2SCAN_in_the_large_cell": 2.09}, "below_conduction_band_in_HSE06_eV": 2.87}, {"transition": "(0/-2)", "above_valence_band_eV": {"HSE06": 5.26, "PBE0": 5.66, "r2SCAN": 4.4, "r2SCAN_in_the_large_cell": 4.42}, "below_conduction_band_in_HSE06_eV": 0.43}], "levels_of_metastable_charges_between": [{"transition": "(0/-1)", "above_valence_band_eV": {"HSE06": 5.65, "r2SCAN": 4.78}, "below_conduction_band_in_HSE06_eV": 0.04}, {"transition": "(-1/-2)", "above_valence_band_eV": {"HSE06": 4.87, "r2SCAN": 4.03}, "below_conduction_band_in_HSE06_eV": 0.81}], "parts_alone": {"Al_Hf": {"stable_charges_in_HSE06": [1, 0, -1], "charge_transition_levels": [{"transition": "(+1/0)", "above_valence_band_eV": {"HSE06": 0.48, "PBE0": 0.86}, "below_conduction_band_in_HSE06_eV": 5.21}, {"transition": "(0/-1)", "above_valence_band_eV": {"HSE06": 0.84, "PBE0": 1.22, "r2SCAN": 0.19, "r2SCAN_in_the_large_cell": 0.19}, "below_conduction_band_in_HSE06_eV": 4.85}]}, "Cu_i": {"stable_charges_in_HSE06": [3, 2, 1, -1], "charge_transition_levels": [{"transition": "(+3/+2)", "above_valence_band_eV": {"HSE06": 0.58, "PBE0": 0.96, "r2SCAN": 0.31, "r2SCAN_in_the_large_cell": 0.33}, "below_conduction_band_in_HSE06_eV": 5.1}, {"transition": "(+2/+1)", "above_valence_band_eV": {"HSE06": 2.4, "PBE0": 2.79, "r2SCAN": 1.68, "r2SCAN_in_the_large_cell": 1.69}, "below_conduction_band_in_HSE06_eV": 3.28}, {"transition": "(+1/-1)", "above_valence_band_eV": {"HSE06": 4.85, "PBE0": 5.25, "r2SCAN": 4.02, "r2SCAN_in_the_large_cell": 4.01}, "below_conduction_band_in_HSE06_eV": 0.84}], "levels_of_metastable_charges_between": [{"transition": "(+1/0)", "above_valence_band_eV": {"HSE06": 5.0, "PBE0": 5.4, "r2SCAN": 4.15, "r2SCAN_in_the_large_cell": 4.14}, "below_conduction_band_in_HSE06_eV": 0.69}, {"transition": "(0/-1)", "above_valence_band_eV": {"HSE06": 4.71, "PBE0": 5.1, "r2SCAN": 3.88, "r2SCAN_in_the_large_cell": 3.87}, "below_conduction_band_in_HSE06_eV": 0.98}]}}, "states": [{"method": "HSE06", "charge": 3, "stable_for_fermi_levels_eV": [0.0, 0.2], "net_spin_μB": 1, "structure": "One Al lies 0.49 Å from a 7-fold site of Hf, with 6 O at 1.85 to 2.17 Å and 1 Cu at 2.53 Å. One Cu lies between the sites, with 5 O at 1.79 to 2.36 Å, 1 Al at 2.53 Å and 1 Hf at 2.68 Å. Those two atoms are 2.53 Å apart. Its largest moments, in μB, are 0.74 on O and 0.10 on O.", "energy_eV": {"HSE06": 8560.621}, "of_which_Kumagai_Oba_correction_eV": 0.581, "nearest_atoms": ["Al 0.81 0.05 -0.97", "Cu -0.81 -0.05 0.97", "O -0.31 1.49 0.21", "O -1.41 -1.58 1.74", "O -0.91 -0.82 -0.68", "O -0.94 0.76 2.60", "O -0.03 0.78 -2.45", "O 1.74 -1.33 -1.77", "O 2.18 1.24 -1.41", "O 1.40 -0.87 0.73", "Hf -2.89 -0.23 2.64", "O -3.30 1.22 1.13", "O 2.06 1.44 1.32", "Hf 0.29 2.47 2.13"], "next_state_found": {"method": "HSE06", "higher_by_eV": {"HSE06": 0.81}, "net_spin_μB": 3, "structure": "One Al lies 0.54 Å from a 7-fold site of Hf, with 6 O at 1.81 to 2.17 Å and 1 Cu at 2.47 Å. One Cu lies between the sites, with 5 O at 1.89 to 1.93 Å, 1 Al at 2.47 Å and 1 Hf at 2.77 Å. Those two atoms are 2.47 Å apart. Its largest moments, in μB, are 0.97 on Cu, 0.72 on O, 0.40 on O, 0.22 on O, 0.18 on O and 0.15 on O."}}, {"method": "HSE06", "charge": 2, "stable_for_fermi_levels_eV": [0.2, 0.91], "net_spin_μB": 0, "structure": "One Al lies 0.50 Å from a 7-fold site of Hf, with 6 O at 1.84 to 2.19 Å and 1 Cu at 2.52 Å. One Cu lies between the sites, with 4 O at 1.79 to 1.83 Å, 1 Al at 2.52 Å and 1 Hf at 2.67 Å. Those two atoms are 2.52 Å apart.", "energy_eV": {"HSE06": 8560.825}, "of_which_Kumagai_Oba_correction_eV": 0.217, "nearest_atoms": ["Al 0.80 0.05 -0.97", "Cu -0.80 -0.05 0.97", "O -0.37 1.49 0.18", "O -1.40 -1.58 1.75", "O -0.90 -0.83 -0.67", "O -0.92 0.75 2.61", "O -0.03 0.78 -2.44", "O 1.75 -1.33 -1.75", "O 2.19 1.22 -1.42", "O 1.35 -1.09 0.80", "Hf -2.87 -0.24 2.65", "O -3.29 1.22 1.15", "O 1.98 1.43 1.32", "Hf 0.37 2.42 2.12"], "next_state_found": {"method": "HSE06", "higher_by_eV": {"HSE06": 0.54}, "net_spin_μB": 2, "structure": "One Cu lies between the sites, with 5 O at 1.90 to 2.27 Å, 1 Al at 2.49 Å and 1 Hf at 2.67 Å. One Al lies 0.50 Å from a 7-fold site of Hf, with 6 O at 1.84 to 2.23 Å and 1 Cu at 2.49 Å. Those two atoms are 2.49 Å apart. Its largest moments, in μB, are 0.74 on O, 0.67 on Cu, 0.13 on O and 0.10 on O."}}, {"method": "HSE06", "charge": 1, "stable_for_fermi_levels_eV": [0.91, 2.82], "net_spin_μB": 1, "structure": "One Al lies 0.55 Å from a 7-fold site of Hf, with 5 O at 1.79 to 2.12 Å and 1 Cu at 2.49 Å. One Cu lies between the sites, with 5 O at 1.90 to 2.29 Å, 1 Al at 2.49 Å and 1 Hf at 2.68 Å. Those two atoms are 2.49 Å apart. Its largest moments, in μB, are 0.66 on Cu and 0.10 on O.", "energy_eV": {"HSE06": 8561.736}, "of_which_Kumagai_Oba_correction_eV": 0.022, "nearest_atoms": ["Al 0.69 0.12 -1.03", "Cu -0.69 -0.12 1.03", "O -0.07 0.80 -2.51", "O 2.15 1.23 -1.42", "O 1.70 -1.31 -1.69", "O -0.35 1.54 0.17", "O -0.92 -0.88 -0.75", "O -1.44 -1.70 1.83", "O -0.92 0.76 2.75", "O 1.32 -1.21 0.95", "Hf -2.81 -0.25 2.66", "Hf 0.35 2.37 2.14", "O -3.29 1.20 1.17", "O 1.97 1.37 1.34"]}, {"method": "HSE06", "charge": 0, "stable_for_fermi_levels_eV": [2.82, 5.26], "net_spin_μB": 0, "structure": "One Al lies 0.55 Å from a 7-fold site of Hf, with 5 O at 1.78 to 2.04 Å and 1 Cu at 2.42 Å. One Cu lies between the sites, with 5 O at 1.99 to 2.21 Å, 1 Al at 2.42 Å and 2 Hf at 2.80 to 2.82 Å. Those two atoms are 2.42 Å apart.", "energy_eV": {"HSE06": 8564.557}, "of_which_Kumagai_Oba_correction_eV": 0, "nearest_atoms": ["Al 0.45 0.22 -1.10", "Cu -0.45 -0.22 1.10", "O -0.24 0.85 -2.62", "O 1.97 1.27 -1.51", "O -1.10 -0.87 -0.91", "O 1.53 -1.27 -1.74", "O 1.23 -1.28 0.95", "O -0.49 1.61 0.06", "O -1.63 -1.77 1.82", "O -1.09 0.87 2.77", "O 1.85 1.38 1.25", "Hf -2.86 -0.22 2.53", "Hf 0.20 2.36 2.04", "Hf 0.15 -2.85 2.09", "O 0.75 -1.36 3.51", "Hf -1.97 -0.24 -2.78"], "next_state_found": {"method": "HSE06", "higher_by_eV": {"HSE06": 0.58}, "net_spin_μB": 0, "structure": "One Al lies 0.55 Å from a 7-fold site of Hf, with 4 O at 1.75 to 1.90 Å and 1 Cu at 2.60 Å. One Cu lies between the sites, with 4 O at 1.92 to 2.12 Å, 1 Al at 2.60 Å and 3 Hf at 2.73 Å. Those two atoms are 2.60 Å apart."}}, {"method": "HSE06", "charge": -1, "stable_for_fermi_levels_eV": null, "net_spin_μB": 1, "structure": "One Al lies 0.54 Å from a 7-fold site of Hf, with 5 O at 1.84 to 1.99 Å and 1 Cu at 2.52 Å. One Cu lies between the sites, with 3 O at 1.91 to 2.47 Å, 1 Al at 2.52 Å and 3 Hf at 2.60 to 2.83 Å. Those two atoms are 2.52 Å apart. Its largest moments, in μB, are 0.25 on Cu, 0.15 on Hf and 0.12 on Hf.", "energy_eV": {"HSE06": 8570.204}, "of_which_Kumagai_Oba_correction_eV": 0.148}, {"method": "HSE06", "charge": -2, "stable_for_fermi_levels_eV": [5.26, 5.69], "net_spin_μB": 0, "structure": "One Al lies 0.54 Å from a 7-fold site of Hf, with 5 O at 1.85 to 1.99 Å and 1 Cu at 2.54 Å. One Cu lies between the sites, with 2 O at 1.93 to 2.01 Å, 1 Al at 2.54 Å and 3 Hf at 2.57 to 2.77 Å. Those two atoms are 2.54 Å apart.", "energy_eV": {"HSE06": 8575.077}, "of_which_Kumagai_Oba_correction_eV": 0.451, "nearest_atoms": ["Al 1.11 -0.14 -0.60", "Cu -1.11 0.14 0.60", "O 2.14 -1.41 -1.47", "O -0.41 -1.21 -0.72", "O 0.29 0.73 -2.08", "O -0.08 1.77 0.49", "O 2.49 1.15 -1.06", "O 1.69 -1.10 1.05", "O -3.14 1.36 1.53", "O -2.52 1.33 -1.18", "Hf -2.36 -0.24 2.81", "Hf -1.90 -2.31 0.34", "O -1.25 -1.94 2.31", "O -0.63 0.85 3.16", "Hf -1.88 2.78 0.29", "O 2.26 1.41 1.66", "Hf -4.01 0.16 -0.11"], "next_state_found": {"method": "HSE06", "higher_by_eV": {"HSE06": 0.2}, "net_spin_μB": 0, "structure": "One Al lies on a 7-fold site of Hf, with 5 O at 1.80 to 2.04 Å and 1 Cu at 2.53 Å. One Cu lies between the sites, with 3 O at 1.93 to 2.14 Å, 1 Al at 2.53 Å and 4 Hf at 2.56 to 2.76 Å. Those two atoms are 2.53 Å apart. Of the host's other atoms, these have drawn together: Hf–O from 3.73 to 2.68 Å."}}, {"method": "HSE06", "charge": -3, "stable_for_fermi_levels_eV": null, "net_spin_μB": 1, "structure": "One Cu lies between the sites, with 4 O at 1.95 to 2.41 Å and 5 Hf at 2.54 to 2.81 Å. One Al lies on a 7-fold site of Hf, with 6 O at 1.86 to 2.15 Å. Those two atoms are 3.30 Å apart. Its largest moments, in μB, are 0.26 on Hf.", "energy_eV": {"HSE06": 8581.397}, "of_which_Kumagai_Oba_correction_eV": 0.921}, {"method": "HSE06", "charge": -4, "stable_for_fermi_levels_eV": null, "net_spin_μB": 0, "structure": "One Cu lies between the sites, with 4 O at 1.94 to 2.43 Å and 5 Hf at 2.54 to 2.82 Å. One Al lies on a 7-fold site of Hf, with 6 O at 1.86 to 2.21 Å. Those two atoms are 3.28 Å apart.", "energy_eV": {"HSE06": 8587.413}, "of_which_Kumagai_Oba_correction_eV": 1.589}], "search": {"charges_tried": [-4, -3, -2, -1, 0, 1, 2, 3], "r2SCAN_relaxations_in_the_small_cell": 460, "r2SCAN_relaxations_in_the_main_cell": 53, "HSE06_relaxations": 27}, "host_crystal": {"lattice": "relaxed in r²SCAN", "primitive_cell_Å": ["5.1140 0.0000 -0.0063", "0.0000 5.1815 0.0000", "-0.8642 0.0000 5.2243"], "atoms_Å": ["Hf 0.8923 0.2168 1.5230", "Hf 3.3574 4.9648 3.6950", "Hf 3.7896 2.8075 1.0828", "Hf 0.4602 2.3740 4.1351", "O -0.1845 3.8465 2.7241", "O 4.4343 1.3350 2.4938", "O 4.0022 1.2557 5.1060", "O 0.2476 3.9258 0.1120", "O 1.6318 0.8613 3.4243", "O 2.6180 4.3202 1.7937", "O 2.1859 3.4521 4.4058", "O 2.0639 1.7294 0.8121"], "static_permittivity_in_r2SCAN_xx_yy_zz": [19.8, 18.3, 15.0], "supercells": {"small": {"atoms": 96, "nearest_image_Å": 10.6}, "main": {"atoms": 144, "nearest_image_Å": 12.4, "matrix": [[-1, 2, -1], [1, 2, 1], [2, -1, -1]], "k_point": [0.23, -0.23, -0.208]}, "large": {"atoms": 288, "nearest_image_Å": 15.9}}}, "notes_on_the_results": {"notes_with_values_in_HSE06_unless_they_name_another_method": ["Al_Hf(+1) has a state in which atoms of the host have joined or left their sites to take the further holes, which isn't counted. It would lie under the less positive charges for a Fermi level below 1.15 eV. The state that is given lies 0.98 eV above it.", "Al_Hf(+2) has a state in which atoms of the host have joined or left their sites to take the further holes, which isn't counted. It would lie under the less positive charges for a Fermi level below 0.94 eV.", "In HSE06 the host traps a hole by itself, 0.10 eV from the band's edge, so a further one that a defect holds no more than 0.05 eV deeper isn't counted."]}, "run_times": ["search of many r²SCAN relaxations, four at a time, in the small cell, 11 runs (96 to 97 atoms): 1,937 to 4,272 s each on 16 vCPUs (AMD EPYC).", "r²SCAN relaxation, in the main cell, 54 runs: 79 to 664 s each on 8 vCPUs (AMD EPYC).", "HSE06 band edges, in the primitive cell (12 atoms): 17 s on 32 vCPUs (AMD EPYC).", "r²SCAN band edges, in the primitive cell, 2 runs (12 atoms): 8 to 42 s each on 32 vCPUs (AMD EPYC).", "HSE06 relaxation, in the main cell, 28 runs: 7 to 34 s each on one H100.", "r²SCAN relaxation, in the large cell: 94 s on 32 vCPUs (AMD EPYC).", "r²SCAN relaxation, in the large cell, 5 runs: 8 to 15 s each on one H100.", "PBE0 relaxation, in the main cell, 6 runs: 6 to 19 s each on one H100.", "PBE0 band edges, in the primitive cell (12 atoms): 15 s on 32 vCPUs (AMD EPYC)."]}